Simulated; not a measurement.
{"formula": "PtCu2Zn", "space_group": "Pmmn", "property": "electric field gradients and quadrupole couplings", "method": {"name": "r²SCAN", "program": "dft", "known_error": "These runs use's own PAW data, which differ from the ground state's."}, "notes": ["The gradients are for atoms at rest. Vzz is the tensor's principal value of largest size. A coupling is the size of eQVzz/h, for the isotope's tabulated quadrupole moment Q (Stone, IAEA, INDC(NDS)-0833, 2021).", "Spin–orbit coupling is left out, which can move the gradients at and beside Pt. In our tests it moved some heavy elements' by next to nothing, and Bi's in Bi₂Se₃ by over half.", "We haven't compared a gradient at Pt with measurement, so the known error doesn't cover it."], "caution": "Some of these results are doubtful; see the notes after them.", "structure": {"origin_choice": 2, "cell": {"a": 4.279, "b": 5.214, "c": 4.636}, "sites": [["Pt", "2a", 0.25, 0.25, 0.1639], ["Cu", "4e", 0.25, 0.5008, 0.6574], ["Zn", "2b", 0.25, 0.75, 0.1672]], "relaxed_in": "r²SCAN", "starting_structure": "a calculated one from the Open Quantum Materials Database"}, "values": {"sites": {"Pt": {"Vzz_1e21_V_per_m2": -4.59, "asymmetry": 0.52, "Vzz_axis": "along c"}, "Cu": {"Vzz_1e21_V_per_m2": 1.53, "asymmetry": 0.59, "isotope": "63Cu", "quadrupole_coupling_size_MHz": 8.14, "highest_NQR_line_MHz": 4.3}, "Zn": {"Vzz_1e21_V_per_m2": -2.22, "asymmetry": 0.76, "isotope": "67Zn", "quadrupole_coupling_size_MHz": 6.56, "highest_NQR_line_MHz": 1.8}}}, "ground_state": {"method": "r²SCAN", "program": "dft", "energy_above_hull_meV_per_atom": 54, "magnetic_order": "none"}, "notes_on_the_results": {"notes": ["By Löwdin's projections in the DFT code, Pt's d orbitals hold 9.34 electrons, and dxy + dx²−y² − (dxz + dyz)/2 − dz² is −0.01, with z along the axis of Vzz. These counts move charge from anions to cations, so they compare only between sites with like neighbours, and to about 0.03 electron. A positive imbalance makes Vzz more positive, but uneven p orbitals, which aren't counted, often outweigh it.", "The gradient at Pt is what is left of large parts that cancel.", "At Cu and Zn, a coarser mesh of k-points may change the gradient by up to a quarter, or by 0.04 × 10²¹ V/m² where it is small.", "The remaining notes are on the crystal's structure and ground state.", "The crystal lies 54 meV per atom above another structure of this formula, one built by analogy in space group P4/mmm."]}, "run_times": {"this_property": ["r²SCAN single point with electric field gradients (8 atoms, 3,840 k-points): 2.2 min on 4 vCPUs (Intel Xeon).", "r²SCAN single point with electric field gradients on a coarser k-mesh as a check (8 atoms, 1,760 k-points): 55 s on 4 vCPUs (Intel Xeon).", "r²SCAN single point (8 atoms, 864 k-points): 43 s on 4 vCPUs (Intel Xeon).", "Together these used 15 vCPU-minutes."]}}